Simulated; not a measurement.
{"formula": "Mg2SnGeN4", "space_group": "Pmn2_1", "property": "point defect", "of": {"defect": "O on N's site", "site": ["N", "2a", 0, 0.6693, 0.6445]}, "method": {"name": "r²SCAN supercell at one k-point, searched from several starting structures in PBEsol, relaxed in VASP, given its energies by single points in our DFT code, corrected for its size, and set against HSE06's band edges", "program": "VASP 6.6.1 for the supercells' structures, with our DFT code for their energies, our DFT code for the band edges and the permittivity, and pydefect 0.10.1 for the correction", "known_error": "Twenty donors' levels were 0.15 eV from measured ones on average, but the seven deeper than 0.1 eV were 0.4 off and the worst 1.4; formation energies were 0.5 eV off for Schottky and Frenkel pairs, nearly all in halides, and a like calculation of neutral oxygen vacancies was 0.8 eV off. All those tests but the oxygen vacancies' had VASP's energies for the supercells, and not our DFT code's. The cells weren't relaxed again in our DFT code, which would usually change the energies only slightly."}, "notes": ["The remaining notes are on the crystal's structure and ground state.", "The gap in r²SCAN is typically 20 to 30% too narrow, by our tests."], "caution": "Some of these results are doubtful; see the notes after them.", "structure": {"cell": {"a": 6.532, "b": 5.856, "c": 5.329}, "sites": [["Mg", "4b", 0.249, 0.1658, 0], ["Sn", "2a", 0, 0.3462, 0.4962], ["Ge", "2a", 0, 0.6665, 0.9935], ["N", "2a", 0, 0.364, 0.1066], ["N", "2a", 0, 0.6693, 0.6445], ["N", "4b", 0.2337, 0.824, 0.1063]], "relaxed_in": "r²SCAN", "starting_structure": "a calculated one from the Alexandria database"}, "values": {"host_band_gap_eV": 2.73, "stable_charges": [1, 0], "transition_levels": [{"charges": "+1/0", "above_valence_band_eV": 2.7, "below_conduction_band_eV": 0.03, "kind": "shallow donor"}], "formation_energy_with_fermi_level_at_valence_band_top_eV": {"+1": -0.46, "0": 2.24}, "formation_energy_with_fermi_level_in_mid_gap_eV": 0.91, "growth_for_these_energies": {"chemical_potentials_from_elements_at_0_K_eV": {"O": -4.64, "N": -0.35}, "in_equilibrium_with": ["the phases into which the crystal would decompose, in its place", "elemental Sn", "solid MgSnN₂ from the Materials Project", "solid Mg₃N₂ from the Materials Project", "solid MgO from the Materials Project"]}}, "ground_state": {"method": "r²SCAN", "program": "our DFT code", "energy_above_hull_meV_per_atom": 19, "magnetic_order": "none"}, "notes_on_the_results": {"notes": ["Charges from +1 to −1 were calculated, in a supercell of 64 atoms whose images lie 10.3 Å apart. There, at one mean-value k-point, away from Γ, VASP relaxed 13 defect structures with PBEsol, and then, with r²SCAN, the best at each charge that the defect held. A relaxation stops, often at its first step in the second functional, once it is predicted to gain under 4 meV more in the first or 8 meV in the second, and that gain is counted. One that runs out of steps may have up to 50 meV left. The size correction (after Kumagai and Oba) uses a static permittivity of 7.9 to 9.9 by axis. Of three sites it is on the one that is lowest at a charge of +1, by 0.06 and 0.15 eV in PBEsol. Its other charges were started only there, and on another site its levels may differ.", "Aligned by the mean electrostatic potential, HSE06's valence-band top lies 0.59 eV below r²SCAN's, and its conduction-band bottom 0.17 eV above r²SCAN's, whose gap is 1.97 eV with the supercell's settings. These values leave out spin–orbit coupling, which hardly changes the ground state's gap. Unless it is said below, a deep level stays put while those edges move, so its depth changes by that edge's shift.", "The formation energies and levels are from single points in our DFT code with r²SCAN, at the same k-point, on the structures that VASP relaxed: the perfect cell's and the defect's at charges of +1 and −1. The elements' energies are our DFT code's too, as the chemical potentials are. The structures, the spins, the orbitals that decide which states count and the band masses are VASP's. So are r²SCAN's own gap and band edges above.", "The level (+1/0) is shallow: no deeper state of its electron was found by a search that began in PBEsol, and a hydrogen-like model with a calculated band mass of 0.21 free-electron masses binds it by roughly 0.034 eV.", "At a charge of +1, it has 1 Ge at 1.96 Å, 2 Mg at 2.07 Å and 1 Sn at 2.12 Å, where N had 1 Ge at 1.86 Å, 2 Mg at 2.05 Å and 1 Sn at 2.05 Å.", "By these energies the crystal can't form from N₂ at 1000 K and 1 bar (−1.03 eV for N), so, of the growths that its competing phases allow, the one that needs the least of that gas is taken, whether or not it is the best. These energies put the crystal 19 meV per atom above its competing phases of other formulas, which is within the functional's error, so it is taken as level with them, which narrows the chemical potentials' range or fixes them.", "With the Fermi level at the valence-band top, the formation energy is 6.34 eV at a charge of −1. By these runs that charge is never stable, and in a larger cell the defect may not keep it.", "With the Fermi level less than 0.46 eV above the valence-band top its energy is below zero, so it would form until it had pushed the Fermi level back.", "Only the nearest neighbours are listed, so longer bonds may be left out. HSE06 often makes so wide a gap too narrow, by a few tenths of an eV or, in the widest, by over 2 eV, so levels may lie further from one edge or both than is given, and one just inside the true gap may be missed. The edges' error also passes into the formation energies of charged states, and of those with a shallow or localised carrier."]}, "run_times": {"this_property": ["Our DFT code, r²SCAN single point, 4 runs: from 11 s (16 atoms, 48 k-points) to 29 s (64 atoms, 1 k-point) on 4 vCPUs, summing to 76 s.", "Our DFT code, HSE06 single point with band energies (16 atoms, 54 k-points, bands at 2 k-points): 1.7 min on 16 vCPUs (AMD EPYC).", "Our DFT code, r²SCAN single point with band energies (16 atoms, 108 k-points, bands at 4 k-points): 14 s on 4 vCPUs (AMD EPYC).", "Our DFT code, r²SCAN DFPT Γ-point phonons, permittivity and Born charges with their ground state (16 atoms, 72 k-points, further k-points of its own for the field's response): 74 s on 16 vCPUs (AMD EPYC).", "pydefect, finite-size charge corrections, 15 runs: 2 to 4 s each on 4 vCPUs (Intel Xeon), summing to 36 s.", "Its runs, timed or not, include those on the perfect crystal, and any on an element, but not those behind its hull of competing phases."]}}